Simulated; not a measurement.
{"formula": "Ba2PtNpO6", "space_group": "C2/m", "property": "Mössbauer parameters", "of": {"nucleus": "237Np"}, "method": {"name": "r²SCAN", "program": "dft", "known_error": "In our tests its isomer shifts missed 6 measured ones by 6 mm/s on average, of a range of 92."}, "notes": ["The parameters are for atoms at rest. They are calculated with harder PAW data than usual. Velocities are for the γ ray of 59.54 keV. They are calculated without the U, on the structure and in the magnetic order that r²SCAN+U gave. The coupling is eQVzz, for the ground level's tabulated quadrupole moment Q of +3886 mb (Stone, IAEA, INDC(NDS)-0833, 2021).", "The isomer shift is against NpAl₂, from the density at the nucleus by a straight line that is fitted to the measured shifts of 6 sites. So few sites, of which only one is in a metal, make the known error itself unsure. The one of Np(VI) was missed by 16 mm/s when it was left out of the fit. We haven't compared this nucleus's calculated couplings with measured ones.", "Spin–orbit coupling is left out, which can move the gradients at and beside Pt and Np. In our tests it moved some heavy elements' by next to nothing, and Bi's in Bi₂Se₃ by over half.", "The gradients are those of the magnetic state, whose order, uneven filling of the orbitals or slight distortion can give a site a gradient or an asymmetry that the structure's symmetry forbids.", "The remaining notes are on the crystal's structure and ground state.", "The ground state's moments on neptunium are the spins alone, without the orbital moments that spin–orbit coupling brings. The real moments on neptunium, and their order, may be quite different, or they may vanish.", "r²SCAN+U can choose the wrong magnetic order, or give one to a crystal that really has none."], "caution": "The crystal's structure or ground state is in some doubt; see the notes after the results.", "values": {"sites": {"Np": {"isomer_shift_mm_per_s": -57, "quadrupole_coupling_mm_per_s": null}}}, "structure": {"cell": {"a": 11.35, "b": 5.741, "c": 5.446, "beta": 113.21}, "sites": [["Ba", "4i", 0.2341, 0, 0.7164], ["Pt", "2a", 0, 0, 0], ["Np", "2d", 0, 0.5, 0.5], ["O", "4i", 0.3204, 0, 0.2446], ["O", "8j", 0.0595, 0.2406, 0.2923]], "relaxed_in": "r²SCAN+U (U = 1 eV on Np)", "starting_structure": "a calculated one from the Alexandria database"}, "ground_state": {"method": "r²SCAN+U", "program": "dft", "energy_above_hull_meV_per_atom": 38, "magnetic_order": "antiferromagnetic", "kind_of_order_is_decided_in_this_method": false}, "notes_on_the_results": {"notes": ["At Np the calculation gives a quadrupole coupling eQVzz of +78.93 mm/s, from Vzz = +40.3 towards a neighbouring O and η = 0.25, with Vzz in 10²¹ V/m².", "No quadrupole coupling is given as a value, since the f shell may be partly filled, and this calculation can't be relied on for which of its orbitals are filled.", "No hyperfine field is given, since at Np it usually comes mostly from the 5f electrons' orbital moment, which needs spin–orbit coupling.", "The remaining notes are on the crystal's structure and ground state.", "The magnetic order is undecided, since the lowest states are too close to rank with confidence.", "The gap depends on the order: in r²SCAN+U and on the same k-points, another state, with a net moment of 1.0 μB per formula unit, has a gap that is 0.14 eV narrower.", "The electrons with a U may settle in several states, and this is the lowest that a search found in this cell."]}, "run_times": {"this_property": ["r²SCAN single point, 2 runs (20 atoms, spin-polarised): 15 s (36 k-points) and 1.9 min (140 k-points) on 16 vCPUs.", "r²SCAN single point with electric field gradients (20 atoms, 140 k-points, spin-polarised, 800 eV cutoff): 3.4 min on 16 vCPUs (Intel Xeon).", "Together these used 89 vCPU-minutes."]}}